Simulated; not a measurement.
{"formula": "SiS2", "space_group": "I2_12_12_1", "property": "elastic stiffness", "method": {"name": "r²SCAN, from the stresses under strains of about 1% with the atoms relaxed, at 0 K", "program": "dft", "known_error": "In our tests of r²SCAN on semiconductors and insulators without moments, the bulk modulus was typically 6% from the measured one (167 crystals), and the shear modulus 4%, mostly too high (57)."}, "notes": ["The constants are the independent ones, in Voigt's notation, with x along a and y in the plane of a and b.", "The first three moduli are a polycrystal's, as Hill's means of Reuss's and Voigt's bounds, and they give the sound speeds and the Debye temperature. The hydrostatic bulk modulus is a single crystal's, in the limit of zero pressure. The minimum conductivity is Cahill's estimate of what vibrations alone would carry in the same solid fully disordered, at high temperature, and isn't the crystal's.", "An elastically stable crystal can still have unstable vibrations.", "The remaining notes are on the crystal's structure and ground state.", "The gap in r²SCAN is typically 20 to 30% too narrow, by our tests."], "caution": "Some of these results are doubtful; see the notes after them.", "structure": {"cell": {"a": 5.188, "b": 5.593, "c": 17.843}, "sites": [["Si", "4c", 0, 0.25, 0.0614], ["Si", "4c", 0, 0.25, 0.8122], ["S", "4a", 0.7284, 0, 0.25], ["S", "4b", 0.25, 0.488, 0], ["S", "8d", 0.237, 0.0214, 0.1282]], "relaxed_in": "r²SCAN", "starting_structure": "a calculated one from the Open Quantum Materials Database"}, "values": {"bulk_modulus_GPa": 35.8, "shear_modulus_GPa": 22.4, "young_modulus_GPa": 55.6, "poisson_ratio": 0.24, "elastically_stable": true, "elastic_constants_GPa": {"C11": 95.0, "C12": 3.2, "C13": 56.7, "C22": 42.7, "C23": 20.8, "C33": 67.8, "C44": 21.2, "C55": 66.2, "C66": 13.2}, "density_g_per_cm3": 2.37, "hydrostatic_bulk_modulus_GPa": 30.8, "bulk_modulus_bounds_GPa": [30.8, 40.8], "shear_modulus_bounds_GPa": [16.4, 28.4], "universal_anisotropy_index": 4.0, "bulk_over_shear_modulus": 1.6, "young_moduli_along_x_y_z_GPa": [42.0, 32.1, 25.6], "linear_compressibilities_along_x_y_z_per_TPa": [10.3, 23.1, -0.99], "longitudinal_sound_speed_km_per_s": 5.27, "transverse_sound_speed_km_per_s": 3.08, "mean_sound_speed_km_per_s": 3.41, "debye_temperature_K": 365, "minimum_lattice_thermal_conductivity_W_per_m_K": 0.82}, "measured": ["Measured on SiS2 (orthorhombic, Ibam): density 2.04 g/cm³.", "Measured on SiS2 (orthorhombic, Ibam): density 2.02 g/cm³."], "ground_state": {"method": "r²SCAN", "program": "dft", "energy_above_hull_meV_per_atom": 62, "magnetic_order": "none"}, "notes_on_the_results": {"notes": ["The crystal is so anisotropic that its polycrystal's shear modulus, and what follows from that, is only a rough guide.", "The remaining notes are on the crystal's structure and ground state.", "The crystal lies 62 meV per atom above another structure of this formula, one built by analogy with a form of GeS₂, in space group P2_1/c, whose strongest bonds, judged by their lengths, form layers.", "Another structure of this formula, a measured one (COD 1010272) in space group Ibam, whose strongest bonds, judged by their lengths, form chains, lies 60 meV per atom below the crystal."]}, "run_times": {"this_property": ["r²SCAN relaxation in a fixed cell for the elastic constants, 6 runs (12 atoms, 72 k-points, 5 steps): 7 to 27 s each on 16 vCPUs, summing to 1.8 min.", "r²SCAN relaxation in a fixed cell for the elastic constants (12 atoms, 72 k-points, 3 steps): 22 s on 4 vCPUs (Intel Xeon).", "Together these used 29 vCPU-minutes."]}}